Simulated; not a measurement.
{"formula": "C10H10F2N6O6", "space_group": "P2_1/c", "property": "Bader charges", "method": {"name": "r²SCAN+rVV10, with Bader's analysis of the density", "program": "our DFT code", "known_error": "In our tests on over 100 crystals, our DFT code's and VASP's mean charges of an element differed by 0.01 e in the median, and by about 0.3 e at most, in perchlorates, where our DFT code's match a calculation with all the electrons."}, "notes": ["Sites are numbered by element in the order of the structure's list, and are given only where an element's atoms differ by 0.05 e or more.", "A Bader charge is not an oxidation state: in a salt it's usually smaller, and in an alloy it also counts how the atoms share the space.", "Our own script averages the atoms' charges, and gives any maximum of the density on a bond between two like atoms of a non-metal or metalloid to those atoms.", "The remaining notes are on the crystal's structure and ground state.", "In a crystal of molecules, the gap in r²SCAN+rVV10 was typically 35 to 45% narrower than by G₀W₀ in our tests."], "structure": {"cell": {"a": 5.187, "b": 15.145, "c": 7.717, "beta": 93.9}, "sites": [["C", "4e", 0.0472, 0.2432, 0.2486], ["C", "4e", 0.1796, 0.1071, 0.6842], ["C", "4e", 0.3884, 0.1431, 0.5992], ["C", "4e", 0.3902, 0.5184, 0.5537], ["C", "4e", 0.4205, 0.2311, 0.588], ["H", "4e", 0.0179, 0.0021, 0.237], ["H", "4e", 0.1283, 0.6411, 0.6714], ["H", "4e", 0.2602, 0.5212, 0.1471], ["H", "4e", 0.2746, 0.1455, 0.1455], ["H", "4e", 0.4237, 0.7387, 0.477], ["O", "4e", 0.1005, 0.694, 0.1807], ["O", "4e", 0.2631, 0.0373, 0.1345], ["O", "4e", 0.3567, 0.6001, 0.5542], ["N", "4e", 0.0214, 0.1658, 0.756], ["N", "4e", 0.1382, 0.022, 0.698], ["N", "4e", 0.2507, 0.2138, 0.1589], ["F", "4e", 0.4437, 0.5859, 0.964]], "relaxed_in": "r²SCAN+rVV10", "starting_structure": "a measured one from the Crystallography Open Database"}, "values": {"mean_charges_e": {"C": 1.22, "H": 0.48, "O": -1.26, "N": -1.34, "F": -0.68}, "charges_of_unlike_sites_e": {"C1": 1.98, "C2": 1.24, "C3": 0.59, "C4": 1.74, "C5": 0.55, "H1": 0.56, "H2": 0.56, "H3": 0.49, "H4": 0.57, "H5": 0.2}, "mean_basin_volumes_Å3": {"C": 6.2, "H": 2.6, "O": 16.9, "N": 14.0, "F": 14.2}}, "ground_state": {"method": "r²SCAN+rVV10", "program": "our DFT code", "energy_above_hull_meV_per_atom": 161, "magnetic_order": "none"}, "run_times": {"this_property": ["Our DFT code, r²SCAN+rVV10 single point with Bader charges (68 atoms, 64 k-points): 26 s on 16 vCPUs (AMD EPYC)."]}}